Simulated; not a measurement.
{"formula": "NaCo2As3O10", "space_group": "P-1", "property": "band gap", "method": {"name": "HSE06, without phonons or spin–orbit coupling", "program": "dft", "known_error": "In our tests on 44 magnetic insulators of 3d metals, HSE06 missed the measured gap, mostly an edge of absorption, by 0.7 eV on average, and was usually too wide."}, "notes": ["Whether the gap is direct is judged in the zone of the magnetic cell, which is twice as large as the crystal's primitive cell and folds its bands.", "Excitations within a partly filled d shell can absorb light far below this gap.", "The remaining notes are on the crystal's structure and ground state.", "r²SCAN+U can choose the wrong magnetic order, or give one to a crystal that really has none."], "values": {"band_gap_eV": 3.51, "gap_type": "direct", "least_direct_gap_eV": 3.51, "sizes_of_the_largest_moments_within_atomic_spheres_μB": {"Co": 2.63}}, "structure": {"cell": {"a": 6.79, "b": 7.84, "c": 8.736, "alpha": 108.25, "beta": 108.26, "gamma": 100.17}, "sites": [["Na", "2i", 0.2452, 0.2019, 0.0514], ["Co", "2i", 0.0482, 0.851, 0.362], ["Co", "2i", 0.395, 0.67, 0.5616], ["As", "2i", 0.0415, 0.2435, 0.3294], ["As", "2i", 0.2653, 0.5729, 0.8792], ["As", "2i", 0.488, 0.1243, 0.7099], ["O", "2i", 0.0111, 0.0171, 0.2224], ["O", "2i", 0.0702, 0.698, 0.5224], ["O", "2i", 0.1024, 0.7189, 0.8599], ["O", "2i", 0.1251, 0.3768, 0.8761], ["O", "2i", 0.2297, 0.1006, 0.5863], ["O", "2i", 0.294, 0.384, 0.3922], ["O", "2i", 0.341, 0.7871, 0.3691], ["O", "2i", 0.4069, 0.5699, 0.7565], ["O", "2i", 0.4713, 0.7037, 0.0874], ["O", "2i", 0.4734, 0.0623, 0.2471]], "relaxed_in": "r²SCAN+U (U = 2.3 eV on Co)", "starting_structure": "a measured one from the Crystallography Open Database"}, "ground_state": {"method": "r²SCAN+U", "program": "dft", "energy_above_hull_meV_per_atom": 3, "band_gap_eV": 2.64, "magnetic_order": "antiferromagnetic"}, "run_times": {"this_property": ["HSE06 single point with band energies (64 atoms, 6 k-points, bands at 6 k-points, spin-polarised): 2.2 min on 32 vCPUs (AMD EPYC)."]}}